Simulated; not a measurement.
{"formula": "SrMnRhP2", "space_group": "I-4m2", "property": "magnetic ground state among collinear orders", "method": {"name": "r²SCAN", "program": "dft", "known_error": "On metals of V to Ni other than oxides and halides in our tests, it told rightly whether a magnet has a net moment or is an antiferromagnet in 82 of 96, made strong magnets' net moments 14% too large on average, and gave moments to 13 of 22 that have no magnetic order. Its competing phases and elements may have used any of our builds. Put on one zero, their energies agreed within 0.13 meV per atom in nine of ten, but about one magnetic run in fifty ended in another state."}, "notes": ["The moments are spins alone, and a site's is that within a sphere whose radius is about 0.4 of its atom's shortest bond.", "Plain r²SCAN's moments in the antiferromagnetic metals that we tested were about right where the measured ones are large, but 1 to 2 μB too high where those are about 2 μB or less. Plain r²SCAN also gives moments, small or large, to many metals that have no magnetic order."], "caution": "Some of these results are doubtful; see the notes after them.", "values": {"magnetic_order": "antiferromagnetic", "kind_of_order_is_decided_in_this_method": true, "net_moment_μB_per_formula_unit": 0.0, "site_moments_μB": {"Mn": [3.07, -3.07], "P": [0.08, -0.08, 0.0]}, "list_of_orders": [{"order": "the ground state's order (spins opposed in half of the Mn–Mn pairs at 3.93 Å and half at 6.62 Å)", "energy_meV_per_magnetic_atom": -123}, {"order": "spins opposed in all of the Mn–Mn pairs at 3.93 Å and half at 6.62 Å", "energy_meV_per_magnetic_atom": -113}, {"order": "spins opposed in 3/4 of the Mn–Mn pairs at 3.93 Å and half at 6.62 Å", "energy_meV_per_magnetic_atom": -111}, {"order": "parallel spins", "energy_meV_per_magnetic_atom": 0}]}, "structure": {"cell": {"a": 3.949, "c": 11.852}, "sites": [["Sr", "2a", 0, 0, 0], ["Mn", "2c", 0, 0.5, 0.25], ["Rh", "2d", 0, 0.5, 0.75], ["P", "4e", 0, 0, 0.3581]], "relaxed_in": "r²SCAN", "starting_structure": "a calculated one from the Open Quantum Materials Database"}, "ground_state": {"method": "r²SCAN", "program": "dft", "energy_above_hull_meV_per_atom": 74}, "notes_on_the_results": {"notes": ["By their coarse meshes of k-points, the list's energies can be several meV off.", "Spins are opposed in half of the Mn–Mn pairs at 3.95 Å and in all at 5.58 Å. The spins form alternating (101) layers, 3.7 Å apart.", "This is the lowest state found from five collinear starts. The list's distances and energies, per Mn, are from rougher runs with fewer k-points, on the structure relaxed from parallel spins. With the two compared states relaxed and with the full k-points, this state lies 139 meV per Mn below parallel spins. The list leaves out further states, from +13.5 up.", "In its magnetic order, a distortion strains the crystal by up to 0.6% and shifts atoms by up to 0.02 Å, which is averaged out in the structure that is given."]}}